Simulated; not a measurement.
{"formula": "Gd5Ru2O12", "space_group": "C2/m", "property": "shifts of the vibrations at Γ with pressure", "method": {"name": "harmonic modes at Γ, from force constants by displacements in r²SCAN, in cells with 2% less and more volume, with the shape and atoms relaxed, in the same magnetic order", "program": "The DFT code, with our own scripts for the modes and their slopes", "known_error": "We haven't tested a magnet's slopes against measurement, but in 14 insulators without moments, half of 62 measured slopes, all under 10 cm⁻¹ per GPa, were met within 0.4."}, "notes": ["A Grüneisen parameter is −d ln ν/d ln V, and a slope is that times the frequency over the bulk modulus, both at zero pressure and 0 K.", "In our tests, two codes' Grüneisen parameters differed by up to 0.15 for lines above 170 cm⁻¹, and mostly by up to 0.4 for those from 90 to 150, and none under 90 was compared. For a line near 90 cm⁻¹ that pressure softens fast, they were −5.9 and −4.4.", "Polar modes are taken at their transverse frequencies.", "The magnetic order lowers the symmetry, and so splits some lines. Their means are given.", "The cell's angles change too, so the axes' changes needn't add up to the volume's.", "The remaining notes are on the crystal's structure and ground state.", "r²SCAN can choose the wrong magnetic order, or give one to a crystal that really has none."], "caution": "The crystal's structure or ground state is in some doubt; see the notes after the results.", "values": {"highest_mode_slope_cm-1_per_GPa": 5.1, "highest_mode_gruneisen_parameter": 1.16, "least_gruneisen_parameter_of_modes_from_50_cm-1": -0.2, "modes": [{"frequency_cm-1": 94, "symmetry": "Au", "allowed_in": "infrared", "gruneisen_parameter": -0.2, "slope_cm-1_per_GPa": -0.1, "kinetic_energy_and_motion": "Ru 43%, Gd 42%, O 15%"}, {"frequency_cm-1": 96, "symmetry": "Bu", "allowed_in": "infrared", "gruneisen_parameter": 0.7, "slope_cm-1_per_GPa": 0.4, "kinetic_energy_and_motion": "Gd 76%, Ru 18%"}, {"frequency_cm-1": 108, "symmetry": "Ag", "allowed_in": "Raman", "gruneisen_parameter": 1.3, "slope_cm-1_per_GPa": 0.9, "kinetic_energy_and_motion": "Gd 99%"}, {"frequency_cm-1": 111, "symmetry": "Bg", "allowed_in": "Raman", "gruneisen_parameter": 1.4, "slope_cm-1_per_GPa": 0.9, "kinetic_energy_and_motion": "Gd 91%"}, {"frequency_cm-1": 118, "symmetry": "Au", "allowed_in": "infrared", "gruneisen_parameter": 1.6, "slope_cm-1_per_GPa": 1.1, "kinetic_energy_and_motion": "Gd 94%"}, {"frequency_cm-1": 119, "symmetry": "Bu", "allowed_in": "infrared", "gruneisen_parameter": 1.5, "slope_cm-1_per_GPa": 1.1, "kinetic_energy_and_motion": "Gd 85%"}, {"frequency_cm-1": 130, "symmetry": "Ag", "allowed_in": "Raman", "gruneisen_parameter": 1.4, "slope_cm-1_per_GPa": 1.1, "kinetic_energy_and_motion": "Gd 98%"}, {"frequency_cm-1": 135, "symmetry": "Bu", "allowed_in": "infrared", "gruneisen_parameter": 1.8, "slope_cm-1_per_GPa": 1.6, "kinetic_energy_and_motion": "Gd 94%"}, {"frequency_cm-1": 139, "symmetry": "Au", "allowed_in": "infrared", "gruneisen_parameter": 1.4, "slope_cm-1_per_GPa": 1.2, "kinetic_energy_and_motion": "Gd 85%"}, {"frequency_cm-1": 144, "symmetry": "Ag", "allowed_in": "Raman", "gruneisen_parameter": 1.8, "slope_cm-1_per_GPa": 1.6, "kinetic_energy_and_motion": "Gd 98%"}, {"frequency_cm-1": 168, "symmetry": "Bg", "allowed_in": "Raman", "gruneisen_parameter": 1.0, "slope_cm-1_per_GPa": 1.1, "kinetic_energy_and_motion": "Gd 80%, Ru 18%"}, {"frequency_cm-1": 173, "symmetry": "Bu", "allowed_in": "infrared", "gruneisen_parameter": 1.57, "slope_cm-1_per_GPa": 1.7, "kinetic_energy_and_motion": "Gd 58%, O 28%"}, {"frequency_cm-1": 183, "symmetry": "Ag", "allowed_in": "Raman", "gruneisen_parameter": 1.28, "slope_cm-1_per_GPa": 1.4, "kinetic_energy_and_motion": "Gd 87%"}, {"frequency_cm-1": 185, "symmetry": "Bu", "allowed_in": "infrared", "gruneisen_parameter": 1.74, "slope_cm-1_per_GPa": 2.0, "kinetic_energy_and_motion": "Gd 48%, O 27%, Ru 25%"}, {"frequency_cm-1": 190, "symmetry": "Bg", "allowed_in": "Raman", "gruneisen_parameter": 0.84, "slope_cm-1_per_GPa": 1.0, "kinetic_energy_and_motion": "Ru 74%, O 22%"}, {"frequency_cm-1": 201, "symmetry": "Bu", "allowed_in": "infrared", "gruneisen_parameter": 1.91, "slope_cm-1_per_GPa": 2.4, "kinetic_energy_and_motion": "Gd 74%"}, {"frequency_cm-1": 228, "symmetry": "Ag", "allowed_in": "Raman", "gruneisen_parameter": 0.41, "slope_cm-1_per_GPa": 0.6, "kinetic_energy_and_motion": "O 90%"}, {"frequency_cm-1": 230, "symmetry": "Bg", "allowed_in": "Raman", "gruneisen_parameter": 0.78, "slope_cm-1_per_GPa": 1.1, "kinetic_energy_and_motion": "Ru 52%, O 31%, Gd 17%"}, {"frequency_cm-1": 278, "symmetry": "Au", "allowed_in": "infrared", "gruneisen_parameter": 2.68, "slope_cm-1_per_GPa": 4.6, "kinetic_energy_and_motion": "O 99%"}, {"frequency_cm-1": 288, "symmetry": "Bu", "allowed_in": "infrared", "gruneisen_parameter": 0.98, "slope_cm-1_per_GPa": 1.8, "kinetic_energy_and_motion": "O 74%, Ru 18%"}, {"frequency_cm-1": 293, "symmetry": "Au", "allowed_in": "infrared", "gruneisen_parameter": 1.86, "slope_cm-1_per_GPa": 3.4, "kinetic_energy_and_motion": "O 98%"}, {"frequency_cm-1": 299, "symmetry": "Bg", "allowed_in": "Raman", "gruneisen_parameter": 1.64, "slope_cm-1_per_GPa": 3.0, "kinetic_energy_and_motion": "O 76%, Ru 21%"}, {"frequency_cm-1": 299, "symmetry": "Bg", "allowed_in": "Raman", "gruneisen_parameter": 1.94, "slope_cm-1_per_GPa": 3.6, "kinetic_energy_and_motion": "O 90%"}, {"frequency_cm-1": 305, "symmetry": "Au", "allowed_in": "infrared", "gruneisen_parameter": 1.93, "slope_cm-1_per_GPa": 3.6, "kinetic_energy_and_motion": "O 89%"}, {"frequency_cm-1": 314, "symmetry": "Au", "allowed_in": "infrared", "gruneisen_parameter": 1.54, "slope_cm-1_per_GPa": 3.0, "kinetic_energy_and_motion": "O 95%"}, {"frequency_cm-1": 316, "symmetry": "Bu", "allowed_in": "infrared", "gruneisen_parameter": 1.73, "slope_cm-1_per_GPa": 3.4, "kinetic_energy_and_motion": "O 82%"}, {"frequency_cm-1": 324, "symmetry": "Bu", "allowed_in": "infrared", "gruneisen_parameter": 1.62, "slope_cm-1_per_GPa": 3.3, "kinetic_energy_and_motion": "O 86%"}, {"frequency_cm-1": 325, "symmetry": "Bg", "allowed_in": "Raman", "gruneisen_parameter": 1.78, "slope_cm-1_per_GPa": 3.6, "kinetic_energy_and_motion": "O 95%"}, {"frequency_cm-1": 330, "symmetry": "Ag", "allowed_in": "Raman", "gruneisen_parameter": 0.66, "slope_cm-1_per_GPa": 1.4, "kinetic_energy_and_motion": "Ru 71%, O 27%"}, {"frequency_cm-1": 339, "symmetry": "Au", "allowed_in": "infrared", "gruneisen_parameter": 1.77, "slope_cm-1_per_GPa": 3.7, "kinetic_energy_and_motion": "O 98%"}, {"frequency_cm-1": 348, "symmetry": "Ag", "allowed_in": "Raman", "gruneisen_parameter": 1.23, "slope_cm-1_per_GPa": 2.6, "kinetic_energy_and_motion": "O 98%"}, {"frequency_cm-1": 369, "symmetry": "Bg", "allowed_in": "Raman", "gruneisen_parameter": 1.53, "slope_cm-1_per_GPa": 3.5, "kinetic_energy_and_motion": "O 99%"}, {"frequency_cm-1": 374, "symmetry": "Ag", "allowed_in": "Raman", "gruneisen_parameter": 1.12, "slope_cm-1_per_GPa": 2.6, "kinetic_energy_and_motion": "O 98%"}, {"frequency_cm-1": 389, "symmetry": "Bg", "allowed_in": "Raman", "gruneisen_parameter": 1.81, "slope_cm-1_per_GPa": 4.4, "kinetic_energy_and_motion": "O 99%"}, {"frequency_cm-1": 395, "symmetry": "Bu", "allowed_in": "infrared", "gruneisen_parameter": 1.13, "slope_cm-1_per_GPa": 2.8, "kinetic_energy_and_motion": "O 94%"}, {"frequency_cm-1": 411, "symmetry": "Bu", "allowed_in": "infrared", "gruneisen_parameter": 1.22, "slope_cm-1_per_GPa": 3.1, "kinetic_energy_and_motion": "O 96%"}, {"frequency_cm-1": 432, "symmetry": "Au", "allowed_in": "infrared", "gruneisen_parameter": 1.59, "slope_cm-1_per_GPa": 4.2, "kinetic_energy_and_motion": "O 92%; stretches Ru–O"}, {"frequency_cm-1": 436, "symmetry": "Ag", "allowed_in": "Raman", "gruneisen_parameter": 0.86, "slope_cm-1_per_GPa": 2.3, "kinetic_energy_and_motion": "O 82%, Ru 17%"}, {"frequency_cm-1": 443, "symmetry": "Ag", "allowed_in": "Raman", "gruneisen_parameter": 1.32, "slope_cm-1_per_GPa": 3.6, "kinetic_energy_and_motion": "O 99%"}, {"frequency_cm-1": 450, "symmetry": "Bg", "allowed_in": "Raman", "gruneisen_parameter": 1.12, "slope_cm-1_per_GPa": 3.1, "kinetic_energy_and_motion": "O 98%; stretches Ru–O"}, {"frequency_cm-1": 465, "symmetry": "Bu", "allowed_in": "infrared", "gruneisen_parameter": 1.22, "slope_cm-1_per_GPa": 3.5, "kinetic_energy_and_motion": "O 95%"}, {"frequency_cm-1": 472, "symmetry": "Bu", "allowed_in": "infrared", "gruneisen_parameter": 1.21, "slope_cm-1_per_GPa": 3.5, "kinetic_energy_and_motion": "O 89%"}, {"frequency_cm-1": 472, "symmetry": "Au", "allowed_in": "infrared", "gruneisen_parameter": 1.17, "slope_cm-1_per_GPa": 3.4, "kinetic_energy_and_motion": "O 93%; stretches Ru–O"}, {"frequency_cm-1": 487, "symmetry": "Ag", "allowed_in": "Raman", "gruneisen_parameter": 0.87, "slope_cm-1_per_GPa": 2.6, "kinetic_energy_and_motion": "O 98%; stretches Ru–O"}, {"frequency_cm-1": 497, "symmetry": "Bg", "allowed_in": "Raman", "gruneisen_parameter": 0.98, "slope_cm-1_per_GPa": 3.0, "kinetic_energy_and_motion": "O 99%; stretches Ru–O"}, {"frequency_cm-1": 501, "symmetry": "Ag", "allowed_in": "Raman", "gruneisen_parameter": 1.32, "slope_cm-1_per_GPa": 4.1, "kinetic_energy_and_motion": "O 97%"}, {"frequency_cm-1": 520, "symmetry": "Ag", "allowed_in": "Raman", "gruneisen_parameter": 1.19, "slope_cm-1_per_GPa": 3.8, "kinetic_energy_and_motion": "O 99%"}, {"frequency_cm-1": 550, "symmetry": "Bu", "allowed_in": "infrared", "gruneisen_parameter": 1.07, "slope_cm-1_per_GPa": 3.7, "kinetic_energy_and_motion": "O 94%"}, {"frequency_cm-1": 584, "symmetry": "Bg", "allowed_in": "Raman", "gruneisen_parameter": 1.33, "slope_cm-1_per_GPa": 4.8, "kinetic_energy_and_motion": "O 87%; stretches Ru–O"}, {"frequency_cm-1": 594, "symmetry": "Bu", "allowed_in": "infrared", "gruneisen_parameter": 1.29, "slope_cm-1_per_GPa": 4.7, "kinetic_energy_and_motion": "O 92%; stretches Ru–O"}, {"frequency_cm-1": 623, "symmetry": "Au", "allowed_in": "infrared", "gruneisen_parameter": 1.17, "slope_cm-1_per_GPa": 4.5, "kinetic_energy_and_motion": "O 100%; stretches Ru–O"}, {"frequency_cm-1": 643, "symmetry": "Bu", "allowed_in": "infrared", "gruneisen_parameter": 1.27, "slope_cm-1_per_GPa": 5.0, "kinetic_energy_and_motion": "O 84%, Ru 15%; stretches Ru–O"}, {"frequency_cm-1": 665, "symmetry": "Ag", "allowed_in": "Raman", "gruneisen_parameter": 1.35, "slope_cm-1_per_GPa": 5.6, "kinetic_energy_and_motion": "O 97%; stretches Ru–O"}, {"frequency_cm-1": 714, "symmetry": "Ag", "allowed_in": "Raman", "gruneisen_parameter": 1.16, "slope_cm-1_per_GPa": 5.1, "kinetic_energy_and_motion": "O 99%; stretches Ru–O"}], "bulk_modulus_GPa": 161, "percent_change_of_axes_for_1_percent_of_volume": {"a": 0.29, "b": 0.35, "c": 0.36}}, "structure": {"cell": {"a": 12.471, "b": 5.846, "c": 7.429, "beta": 107.47}, "sites": [["Gd", "2a", 0, 0, 0], ["Gd", "4i", 0.304, 0, 0.1412], ["Gd", "4i", 0.3097, 0, 0.6697], ["Ru", "4h", 0, 0.2356, 0.5], ["O", "4i", 0.0003, 0, 0.69], ["O", "4i", 0.4996, 0, 0.3228], ["O", "8j", 0.1539, 0.2507, 0.0756], ["O", "8j", 0.162, 0.2564, 0.5811]], "relaxed_in": "r²SCAN", "starting_structure": "a calculated one from the Open Quantum Materials Database"}, "ground_state": {"method": "r²SCAN", "program": "dft", "energy_above_hull_meV_per_atom": 0, "magnetic_order": "antiferromagnetic"}, "notes_on_the_results": {"notes": ["A separate calculation of its harmonic spectrum, by frozen waves, found no imaginary mode at its own wavevectors.", "The remaining notes are on the crystal's structure and ground state.", "Without a U, the gap in r²SCAN of a compound with moments on an open d shell can be several times too narrow.", "The ground state leaves out spin–orbit coupling, which is strong on Ru, and can change or remove the moments, and with them the order and any gap."]}, "run_times": {"this_property": ["r²SCAN relaxation in a fixed cell, 9 runs (38 atoms, 80 k-points, spin-polarised): from 73 s (4 steps) to 2.3 min (5 steps) on 16 vCPUs (AMD EPYC), summing to 16 min.", "r²SCAN finite-difference Γ-point phonons with their ground state, 3 runs (38 atoms, 60 k-points, spin-polarised): 54 min to 1.7 h each on 16 vCPUs (AMD EPYC), summing to 3.6 h.", "Together these used 62 vCPU-hours."]}}